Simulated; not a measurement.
{"formula": "Hf4C2AsP", "space_group": "P-6m2", "property": "relaxed structure and formation energy", "method": {"name": "r²SCAN", "program": "dft", "known_error": "On compounds other than oxides and halides in our tests, it missed measured formation enthalpies by 0.06 eV per atom and volumes by 1.6% on average. Its competing phases and elements may have used any of our builds. Put on one zero, their energies agreed within 0.13 meV per atom in nine of ten, but about one magnetic run in fifty ended in another state."}, "notes": ["A learned potential took the relaxation's first steps, and DFT finished it. No distortion of lower symmetry was looked for, except any that an order of spins or orbitals brings, so the crystal may be unstable against one.", "The values with spin–orbit coupling rest on a further run, with no atom moved. All the others leave it out.", "The hull is built from a list of measured and predicted phases of these elements, in the same method. Most of those were relaxed by a learned potential and then loosely by DFT, which in a few left the potential's cell as it was.", "In our tests the cohesive energies of 22 transition metals missed by 0.4 eV per atom on average, and a compound carries its elements' errors in proportion.", "The states at the Fermi level are averaged over about 0.1 eV.", "A label such as Hf1 counts that element's sites, in the structure's order.", "Our list of phases has no other structure of this formula, so none was compared."], "values": {"formation_energy_eV_per_atom": -1.169, "energy_above_hull_meV_per_atom": 50, "cohesive_energy_eV_per_atom": 7.04, "band_gap_eV": 0.0, "states_at_fermi_level_per_eV_per_atom": 0.41, "unenhanced_sommerfeld_coefficient_mJ_per_K2_per_mol_of_atoms": 0.98, "density_g_per_cm3": 11.3, "volume_Å3_per_atom": 15.5, "magnetic_order": "none", "formation_energy_with_spin_orbit_eV_per_atom": -1.168, "band_gap_with_spin_orbit_eV": 0.0, "states_at_fermi_level_with_spin_orbit_per_eV_per_atom": 0.42, "dimensions_of_bonding": 3, "is_polar": false, "nearest_neighbours_Å": {"Hf–C": 2.33, "Hf–P": 2.64, "Hf–As": 2.71}, "neighbours": {"Hf1": "3 C at 2.35 Å, 3 P at 2.64 Å and 10 Hf (3 at 3.18, 6 at 3.43 and 1 at 3.47 Å) [HfC₃P₃ octahedron, angles 81 to 94°]", "Hf2": "3 C at 2.33 Å, 3 As at 2.71 Å and 10 Hf (3 at 3.18, 6 at 3.43 and 1 at 3.70 Å) [HfC₃As₃ octahedron, angles 79 to 95°]", "C": "6 Hf (3 at 2.33 and 3 at 2.35 Å)", "As": "6 Hf at 2.71 Å", "P": "6 Hf at 2.64 Å"}, "lowest_mixture_of_other_formulas": [{"formula": "HfC", "space_group": "Fm-3m", "share_of_atoms": 0.5, "formation_energy_eV_per_atom": -1.086, "structure_is_from": "the Materials Project"}, {"formula": "Hf2AsP", "space_group": "P6_3/mmc", "share_of_atoms": 0.5, "formation_energy_eV_per_atom": -1.352, "structure_is_by_analogy": true}], "energy_above_that_mixture_meV_per_atom": 50}, "structure": {"cell": {"a": 3.435, "c": 12.139}, "sites": [["Hf", "2g", 0, 0, 0.357], ["Hf", "2h", "1/3", "2/3", 0.1524], ["C", "2i", "2/3", "1/3", 0.2534], ["As", "1a", 0, 0, 0], ["P", "1d", "1/3", "2/3", 0.5]], "relaxed_in": "r²SCAN", "before_relaxation": {"source": "a calculated one from the Open Quantum Materials Database", "space_group": "P-6m2", "cell": {"a": 3.423, "c": 12.273}, "sites": [["Hf", "2g", 0, 0, 0.3571], ["Hf", "2h", "1/3", "2/3", 0.1547], ["C", "2i", "2/3", "1/3", 0.2542], ["As", "1a", 0, 0, 0], ["P", "1d", "1/3", "2/3", 0.5]]}}, "notes_on_the_results": {"notes": ["Through its 3 C and 3 P, Hf1 shares a face with 1 Hf, edges with 9 Hf, and corners with 9 Hf (Hf–C/P–Hf 136 to 179°). Through its 3 C and 3 As, Hf2 shares a face with 1 Hf, edges with 9 Hf, and corners with 9 Hf (Hf–C/As–Hf 137 to 179°).", "The formation energy is relative to hcp Hf, graphite, black As (not its usual form) and black P (measured enthalpies usually start from red P or else from white P, which lies higher).", "No lower state came from starting with parallel spins."]}, "run_times": {"relaxation_and_ground_state": ["The learned potential PET-MAD, first guess at the structure, which DFT may not use (8 atoms): 11 s on 4 vCPUs (AMD EPYC).", "r²SCAN single point, 5 runs (8 atoms): from 7 s (300 k-points, light settings) to 21 s (784 k-points) on 4 vCPUs (AMD EPYC), summing to 70 s.", "r²SCAN relaxation (8 atoms, 363 k-points, 6 steps): 25 s on 4 vCPUs (AMD EPYC).", "r²SCAN relaxation (8 atoms, 784 k-points, 5 steps): 15 s on 16 vCPUs (AMD EPYC).", "r²SCAN single point with band energies (8 atoms, 576 k-points, bands at 180 k-points): 42 s on 4 vCPUs (AMD EPYC).", "r²SCAN single point with density of states (8 atoms, 243 k-points, 1,944-point k-mesh for the density of states): 30 s on 4 vCPUs (AMD EPYC).", "r²SCAN+SOC single point with density of states (8 atoms, 243 k-points, 1,944-point k-mesh for the density of states): 23 s on 16 vCPUs (AMD EPYC).", "Together these used 22 vCPU-minutes."]}}